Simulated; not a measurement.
{"formula": "KCuTe", "space_group": "P6_3/mmc", "property": "orbital make-up of the electronic states", "method": {"name": "r²SCAN+rVV10, with Löwdin's projections of the states", "program": "our DFT code", "known_error": "In our tests on 61 crystals, our DFT code and VASP agreed within 0.05 eV on a centre and 1 point on a share nine times in ten, but another choice of orbitals often changes a share by 10 to 60% of itself, and typically moves a centre by 0.1 eV, or by 0.3 for an early metal's d and 0.7 for a metal's p."}, "notes": ["Our DFT code projects the states on free atoms' orbitals, made orthogonal by Löwdin's method, and our own script averages over energy, so counts and shares are approximate.", "A shell's centre is the mean energy of the middle 80% of its filled states, over all its element's atoms, and its marks are the means around their 10% and 90% points. Its count includes its share of the bonds, so a formally empty shell has one too.", "Energies are from the valence-band top, and states are counted down to −12 eV, or −17 for K 3p, Te 5s and Te 5p. A shell may have gaps between its marks, so its centre is a mean and needn't be a level. Weight in a distant band can pull a mark far out, and the centre too.", "The shares of the highest filled and the lowest empty state are means over any states that are degenerate with them. Those within 0.3 eV can differ, since a flatter band nearby can outweigh that state.", "These states are calculated without spin–orbit coupling, which would split Te 5p.", "The remaining notes are on the crystal's structure and ground state.", "r²SCAN+rVV10 puts Cu's and Ag's filled d levels too high, so such a compound's gap is typically 0.6 to 1.1 eV too narrow, and can close.", "With spin–orbit coupling a gap in r²SCAN+rVV10 is usually too narrow, so it needn't be nearer the real one than the gap without."], "caution": "Some of these results are doubtful; see the notes after them.", "structure": {"cell": {"a": 4.424, "c": 9.887}, "sites": [["K", "2a", 0, 0, 0], ["Cu", "2c", "1/3", "2/3", 0.25], ["Te", "2d", "1/3", "2/3", 0.75]], "relaxed_in": "r²SCAN+rVV10", "starting_structure": "a measured one from the Crystallography Open Database"}, "values": {"filled_shells": {"K 3p": {"electrons_per_atom": 6.0, "centre_eV": -14.78, "lower_mark_eV": -14.9, "upper_mark_eV": -14.7}, "Cu 3d": {"electrons_per_atom": 9.9, "centre_eV": -2.52, "lower_mark_eV": -3.6, "upper_mark_eV": -1.6}, "Te 5s": {"electrons_per_atom": 1.8, "centre_eV": -11.58, "lower_mark_eV": -11.9, "upper_mark_eV": -9.7}, "Te 5p": {"electrons_per_atom": 5.0, "centre_eV": -3.13, "lower_mark_eV": -5.0, "upper_mark_eV": -1.2}}, "shares_within_0.3_eV_of_the_valence_band_top_percent": {"Te 5p": 57, "Cu 3d": 37, "the rest": 6}, "shares_within_0.3_eV_of_the_conduction_band_bottom_percent": {"Te 5s": 33, "Te 5p": 7, "Cu 3d": 5, "the rest": 56}, "shares_of_the_highest_filled_state_percent": {"Te 5p": 60, "Cu 3d": 36, "the rest": 4}, "shares_of_the_lowest_empty_state_percent": {"Te 5s": 37, "Cu 3d": 5, "the rest": 58}}, "ground_state": {"method": "r²SCAN+rVV10", "program": "our DFT code", "energy_above_hull_meV_per_atom": 2, "magnetic_order": "none"}, "notes_on_the_results": {"notes": ["The highest energy at which K 3p holds most of the states is −14.72 eV, and the next band begins 2.50 eV above that.", "The rest of the states lies in shells that aren't named, such as most elements' outer s, or in no orbital, as between the atoms. At the conduction-band bottom it is so large that the named shells are a poor description. Most metals' empty p shells aren't projected on, so their neighbours' counts and shares take in part of that weight."]}, "run_times": {"this_property": ["Our DFT code, r²SCAN+rVV10 single point with density of states (6 atoms, 147 k-points, 1,350-point k-mesh for the density of states): 10 s on 16 vCPUs (AMD EPYC)."]}}